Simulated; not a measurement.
{"formula": "Li5CuO2S", "space_group": "P4/mmm", "property": "spin–orbit splittings at the band edges", "method": {"name": "r²SCAN with spin–orbit coupling", "program": "dft", "known_error": "In our tests on 11 semiconductors with no atom heavier than tellurium, r²SCAN's split-off energies were typically 5% under the measured ones (in Carrier and Wei, arXiv:cond-mat/0403409), while its gaps are usually too narrow, and its spin splittings have had only one test against measurement (Sakano et al., arXiv:1205.3005)."}, "notes": ["The bands, and so the gap, were made self-consistent with spin–orbit coupling, with no atom moved.", "The crystal has an inversion, which with time reversal keeps every level twofold, so no band's spins are split.", "The remaining notes are on the crystal's structure and ground state.", "r²SCAN binds monovalent Cu in oxides too weakly against divalent Cu and the metal, by about 0.1 eV for each Cu atom in our test against measurement. So it makes Cu₂O unstable against CuO and Cu, though the real one is stable.", "r²SCAN puts Cu's and Ag's filled d levels too high, so such a compound's gap is typically 0.6 to 1.1 eV too narrow, and can close."], "structure": {"cell": {"a": 3.814, "c": 7.65}, "sites": [["Li", "1a", 0, 0, 0], ["Li", "4i", 0, 0.5, 0.222], ["Cu", "1b", 0, 0, 0.5], ["O", "2g", 0, 0, 0.2648], ["S", "1c", 0.5, 0.5, 0]], "relaxed_in": "r²SCAN", "starting_structure": "a calculated one from the Materials Project"}, "values": {"r²SCAN_gap_without_the_coupling_eV": 2.63, "r²SCAN_gap_with_the_coupling_eV": 2.62, "valence_top_at": "X", "conduction_bottom_at": "X", "valence_spin_splitting_meV": 0, "valence_spin_splitting_coefficient_α_eV_Å": 0, "conduction_spin_splitting_meV": 0, "conduction_spin_splitting_coefficient_α_eV_Å": 0}, "ground_state": {"method": "r²SCAN", "program": "dft", "energy_above_hull_meV_per_atom": 64, "magnetic_order": "none"}, "notes_on_the_results": {"notes": ["Without the coupling, neither edge is a threefold level that lies clear of the other bands, so no split-off energy is given."]}, "run_times": {"this_property": ["r²SCAN+SOC single point with band energies (9 atoms, 72 k-points, with a search for the band edges over many further k-points): 5 s on 16 vCPUs (Intel Xeon)."]}}